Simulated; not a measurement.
{"formula": "C16H20CoO10", "space_group": "P-1", "property": "orbital make-up of the electronic states", "method": {"name": "r²SCAN+rVV10, with Löwdin's projections of the states", "program": "our DFT code", "known_error": "In our tests on 61 crystals, our DFT code and VASP agreed within 0.05 eV on a centre and 1 point on a share nine times in ten, but another choice of orbitals often changes a share by 10 to 60% of itself, and typically moves a centre by 0.1 eV, or by 0.3 for an early metal's d and 0.7 for a metal's p."}, "notes": ["Our DFT code projects the states on free atoms' orbitals, made orthogonal by Löwdin's method, and our own script averages over energy, so counts and shares are approximate.", "A shell's centre is the mean energy of the middle 80% of its filled states, over all its element's atoms, and its marks are the means around their 10% and 90% points. Its count includes its share of the bonds, so a formally empty shell has one too.", "Energies are from the valence-band top, and states are counted down to −12 eV. A shell may have gaps between its marks, so its centre is a mean and needn't be a level. Weight in a distant band can pull a mark far out, and the centre too.", "The shares of the highest filled and the lowest empty state are means over any states that are degenerate with them. Those within 0.3 eV can differ, since a flatter band nearby can outweigh that state.", "The rest of the states lies in shells that aren't named, such as most elements' outer s, or in no orbital, as between the atoms. Most metals' empty p shells aren't projected on, so their neighbours' counts and shares take in part of that weight.", "The remaining notes are on the crystal's structure and ground state.", "Without a U, the gap in r²SCAN+rVV10 of a compound with moments on an open d shell can be several times too narrow.", "r²SCAN+rVV10 can choose the wrong magnetic order, or give one to a crystal that really has none."], "caution": "Some of these results are doubtful; see the notes after them.", "structure": {"cell": {"a": 4.84, "b": 5.475, "c": 15.139, "alpha": 86.7, "beta": 82.87, "gamma": 85.51}, "sites": [["Co", "1a", 0, 0, 0], ["H", "2i", 0.0603, 0.6721, 0.4033], ["H", "2i", 0.0851, 0.3072, 0.3026], ["H", "2i", 0.2561, 0.6297, 0.9418], ["H", "2i", 0.2272, 0.2783, 0.7182], ["H", "2i", 0.2418, 0.292, 0.8742], ["H", "2i", 0.2833, 0.6296, 0.5026], ["H", "2i", 0.3471, 0.4584, 0.2311], ["H", "2i", 0.442, 0.7095, 1.0144], ["H", "2i", 0.4682, 0.064, 0.8813], ["H", "2i", 0.4342, 0.4199, 0.3764], ["C", "2i", 0.0766, 0.1626, 0.6009], ["C", "2i", 0.0858, 0.9844, 0.5373], ["C", "2i", 0.0789, 0.2635, 0.1636], ["C", "2i", 0.2395, 0.1369, 0.6702], ["C", "2i", 0.2356, 0.29, 0.2428], ["C", "2i", 0.2672, 0.7761, 0.5484], ["C", "2i", 0.4208, 0.9282, 0.6788], ["C", "2i", 0.4322, 0.7465, 0.6176], ["O", "2i", 0.1375, 0.5972, 0.8412], ["O", "2i", 0.1791, 0.1054, 0.1084], ["O", "2i", 0.2536, 0.6776, 0.0039], ["O", "2i", 0.316, 0.1632, 0.9141], ["O", "2i", 0.4258, 0.0822, 0.2517]], "relaxed_in": "r²SCAN+rVV10", "starting_structure": "a measured one from the Crystallography Open Database"}, "values": {"filled_shells": {"Co 3d": {"electrons_per_atom": 7.2, "centre_eV": -1.79, "lower_mark_eV": -5.2, "upper_mark_eV": -0.1}, "H 1s": {"electrons_per_atom": 0.6, "centre_eV": -7.38, "lower_mark_eV": -10.4, "upper_mark_eV": -4.0}, "C 2p": {"electrons_per_atom": 2.6, "centre_eV": -5.98, "lower_mark_eV": -10.2, "upper_mark_eV": -2.0}, "O 2p": {"electrons_per_atom": 4.8, "centre_eV": -5.45, "lower_mark_eV": -9.5, "upper_mark_eV": -2.5}}, "shares_within_0.3_eV_of_the_valence_band_top_percent": {"Co 3d": 94, "O 2p": 5, "the rest": 1}, "shares_within_0.3_eV_of_the_conduction_band_bottom_percent": {"Co 3d": 92, "O 2p": 3, "C 2p": 3, "H 1s": 1, "the rest": 1}, "shares_of_the_highest_filled_state_percent": {"Co 3d": 91, "O 2p": 8, "the rest": 1}, "shares_of_the_lowest_empty_state_percent": {"Co 3d": 92, "C 2p": 3, "O 2p": 3, "H 1s": 1, "the rest": 1}, "other_spins_edge_below_the_valence_band_top_eV": 0.4, "other_spins_edge_above_the_conduction_band_bottom_eV": 0.68, "top_and_bottom_have_opposite_spins": false}, "ground_state": {"method": "r²SCAN+rVV10", "program": "our DFT code", "energy_above_hull_meV_per_atom": 157, "magnetic_order": "ferromagnetic", "kind_of_order_is_decided_in_this_method": false}, "notes_on_the_results": {"notes": ["What a shell has below the lowest energy that is counted, as in the 2s bands of N, O and F, is left out, so its count can be short. That limit may run through a band here, so the marks and centres of H 1s and C 2p may depend on it.", "The remaining notes are on the crystal's structure and ground state.", "Its volume ends 6% smaller than in the measured structure from which it began. The calculation leaves out thermal and zero-point expansion.", "The magnetic order is undecided, since the lowest states are too close to rank with confidence.", "The gap depends on the order: in r²SCAN+rVV10 and on the same k-points, another state, with opposed spins and no net moment, has a gap that is 0.06 eV wider."]}, "run_times": {"this_property": ["Our DFT code, r²SCAN+rVV10 single point with density of states (47 atoms, 90 k-points, 480-point k-mesh for the density of states, spin-polarised): 3.6 min on 16 vCPUs (AMD EPYC)."]}}